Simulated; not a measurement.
{"material": "YAu2Si2", "structure_type": "ThCr2Si2 type", "space_group": "I4/mmm (139)", "method": "Plane-wave PAW DFT, on a perfect, fully ordered crystal. r²SCAN, PBEsol and RPBE each relaxed it at 0 K within its space group, and searched its primitive cell for a lower electronic or magnetic state. Each keeps its own lattice. The main method is r²SCAN, whose lattice and moments any further method takes, with no such search. Spin–orbit coupling is left out unless it's named. The linearised Boltzmann equation was solved with harmonic phonons and their couplings from density-functional perturbation theory. It leaves out thermal expansion, anharmonicity, defects, and scattering by other electrons or by spins. A mean resistivity is that of the mean conductivity. A mean free path is the Fermi surface's ρλ over the resistivity, unless it's weighted by the current.", "lab_check": "This method missed its lab check. At room temperature the main method differed from the measured phonon-limited resistivities of 10 compounds by a factor of 1.6 on average (7 too low). Studies of one compound can differ by 70%. It differed from 16 less certain values, most of which include defects' resistance, by a factor of 1.9 on average (15 too low).", "conventional_cell_by_method": {"r²SCAN": {"a_A": 4.2504, "c_A": 10.1706}, "PBEsol": {"a_A": 4.2155, "c_A": 10.1318}, "RPBE": {"a_A": 4.3091, "c_A": 10.2874}}, "primitive_cell_in_r²SCAN": {"vectors_A": [[-2.1252, 2.1252, 5.0853], [2.1252, -2.1252, 5.0853], [2.1252, 2.1252, -5.0853]], "fractional_sites": [["Y", 0.0, 0.0, 0.0], ["Si", 0.3875, 0.3875, 0.0], ["Si", 0.6125, 0.6125, 0.0], ["Au", 0.75, 0.25, 0.5], ["Au", 0.25, 0.75, 0.5]]}, "by_method": {"r²SCAN": {"resistivity_uohm_cm": {"295 K": {"along a": 18.7, "along c": 17.5, "mean": 18.3}, "373 K": {"along a": 23.9, "along c": 22.4, "mean": 23.4}, "673 K": {"along a": 42.9, "along c": 40.7, "mean": 42.1}}, "at_295_K": {"mean_free_path_nm": {"along a": 9.71, "along c": 8.84}, "current_weighted_mean_free_path_nm": {"along a": 10.4, "along c": 9.23}}, "on_the_0_K_Fermi_surface": {"electron_phonon_coupling": 0.401, "transport_coupling": {"along a": 0.43, "along c": 0.388}, "log_mean_phonon_meV": 12.6, "squared_plasma_energy_eV2": {"along a": 25.4, "along c": 24.9}}}, "PBEsol": {"resistivity_uohm_cm": {"295 K": {"along a": 17.3, "along c": 15.5, "mean": 16.7}, "373 K": {"along a": 22.1, "along c": 20.0, "mean": 21.4}, "673 K": {"along a": 39.8, "along c": 36.7, "mean": 38.7}}, "at_295_K": {"mean_free_path_nm": {"along a": 10.2, "along c": 9.53}, "current_weighted_mean_free_path_nm": {"along a": 10.8, "along c": 9.98}}, "on_the_0_K_Fermi_surface": {"electron_phonon_coupling": 0.361, "transport_coupling": {"along a": 0.388, "along c": 0.351}, "log_mean_phonon_meV": 12.8, "squared_plasma_energy_eV2": {"along a": 25.1, "along c": 25.5}}}, "RPBE": {"resistivity_uohm_cm": {"295 K": {"along a": 19.8, "along c": 17.7, "mean": 19.0}, "373 K": {"along a": 25.3, "along c": 22.9, "mean": 24.5}, "673 K": {"along a": 46.0, "along c": 42.2, "mean": 44.7}}, "at_295_K": {"mean_free_path_nm": {"along a": 9.19, "along c": 8.53}, "current_weighted_mean_free_path_nm": {"along a": 9.8, "along c": 8.87}}, "on_the_0_K_Fermi_surface": {"electron_phonon_coupling": 0.403, "transport_coupling": {"along a": 0.42, "along c": 0.389}, "log_mean_phonon_meV": 11.4, "squared_plasma_energy_eV2": {"along a": 23.9, "along c": 25.0}}}, "r²SCAN with spin–orbit coupling": {"resistivity_uohm_cm": {"295 K": {"along a": 21.0, "along c": 19.8, "mean": 20.6}, "373 K": {"along a": 26.7, "along c": 25.2, "mean": 26.2}, "673 K": {"along a": 47.3, "along c": 45.0, "mean": 46.5}}, "at_295_K": {"mean_free_path_nm": {"along a": 8.83, "along c": 8.05}, "current_weighted_mean_free_path_nm": {"along a": 9.49, "along c": 8.43}}, "on_the_0_K_Fermi_surface": {"electron_phonon_coupling": 0.431, "transport_coupling": {"along a": 0.465, "along c": 0.416}, "log_mean_phonon_meV": 12.4, "squared_plasma_energy_eV2": {"along a": 24.2, "along c": 23.2}}}}, "mean_resistivity_at_295_K": {"range_across_methods_as_percent_of_their_mean": 21.0, "over_copper's_in_the_same_functional": {"r²SCAN": 11.0, "PBEsol": 10.3, "RPBE": 10.2, "r²SCAN with spin–orbit coupling": 12.4}}, "convergence_in_r²SCAN_at_295_K": {"meshes": {"electrons": [20, 20, 20], "phonons": [4, 4, 4], "scattering": [16, 16, 16]}, "compared_with": {"electrons": [30, 30, 30], "phonons": [6, 6, 6], "scattering": [24, 24, 24]}, "largest_change_of_the_resistivity_along_an_axis_percent": -0.1}, "run_times": ["r²SCAN relaxation of the crystal, with a search for lower electronic states, in the DFT code (5 atoms): 158 s on 32 vCPUs (AMD EPYC).", "PBEsol relaxation of the crystal, with a search for lower electronic states, in the DFT code (5 atoms): 102 s on 32 vCPUs (AMD EPYC).", "RPBE relaxation of the crystal, with a search for lower electronic states, in the DFT code (5 atoms): 163 s on 32 vCPUs (AMD EPYC).", "r²SCAN phonons and phonon-limited resistivity, in the DFT code, 2 runs (5 atoms): 1,031 to 1,674 s each on 32 vCPUs (AMD EPYC).", "PBEsol phonons and phonon-limited resistivity, in the DFT code, 2 runs (5 atoms): 570 to 815 s each on 32 vCPUs (AMD EPYC).", "RPBE phonons and phonon-limited resistivity, in the DFT code, 2 runs (5 atoms): 526 to 733 s each on 32 vCPUs (AMD EPYC).", "r²SCAN with spin–orbit coupling phonons and phonon-limited resistivity, in the DFT code, 2 runs (5 atoms): 427 to 460 s each on one H100.", "r²SCAN phonons and phonon-limited resistivity, in the DFT code (5 atoms): 676 s on one H100."]}